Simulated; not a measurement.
{"formula": "Cs2NaAl3F12", "space_group": "R-3m", "property": "elastic stiffness", "method": {"name": "r²SCAN, from the stresses under strains of about 1% with the atoms relaxed, at 0 K", "program": "dft", "known_error": "In our tests of r²SCAN on semiconductors and insulators without moments, the bulk modulus was typically 6% from the measured one (167 crystals), and the shear modulus 4%, mostly too high (57)."}, "notes": ["The constants are the independent ones, in Voigt's notation, with x along a and y in the plane of a and b.", "The first three moduli are a polycrystal's, as Hill's means of Reuss's and Voigt's bounds, and they give the sound speeds and the Debye temperature. The hydrostatic bulk modulus is a single crystal's, in the limit of zero pressure. The minimum conductivity is Cahill's estimate of what vibrations alone would carry in the same solid fully disordered, at high temperature, and isn't the crystal's.", "An elastically stable crystal can still have unstable vibrations.", "The remaining notes are on the crystal's structure and ground state.", "The gap of a halide in r²SCAN is typically 25 to 35% too narrow, by our tests."], "structure": {"cell": {"a": 7.026, "c": 18.229}, "sites": [["Cs", "6c", 0, 0, 0.3785], ["Na", "3a", 0, 0, 0], ["Al", "9d", 0.5, 0, 0.5], ["F", "18h", 0.1251, 0.8749, 0.173], ["F", "18h", 0.1545, 0.8455, 0.9295]], "relaxed_in": "r²SCAN", "starting_structure": "a measured one from the Crystallography Open Database"}, "values": {"bulk_modulus_GPa": 54.8, "shear_modulus_GPa": 27.2, "young_modulus_GPa": 70.0, "poisson_ratio": 0.29, "elastically_stable": true, "elastic_constants_GPa": {"C11": 131, "C12": 38.7, "C13": 27.3, "C33": 70.7, "C44": 14.7, "C14": 2.7}, "density_g_per_cm3": 3.82, "hydrostatic_bulk_modulus_GPa": 52.0, "bulk_modulus_bounds_GPa": [52.0, 57.7], "shear_modulus_bounds_GPa": [23.3, 31.0], "universal_anisotropy_index": 1.8, "bulk_over_shear_modulus": 2.02, "young_moduli_along_x_y_z_GPa": [113, 113, 61.9], "linear_compressibilities_along_x_y_z_per_TPa": [4.13, 4.13, 11.0], "longitudinal_sound_speed_km_per_s": 4.88, "transverse_sound_speed_km_per_s": 2.67, "mean_sound_speed_km_per_s": 2.97, "debye_temperature_K": 364, "minimum_lattice_thermal_conductivity_W_per_m_K": 0.96}, "ground_state": {"method": "r²SCAN", "program": "dft", "energy_above_hull_meV_per_atom": 0, "magnetic_order": "none"}, "run_times": {"this_property": ["r²SCAN relaxation in a fixed cell for the elastic constants, 5 runs (18 atoms, 4×4×4 k-mesh): from 9 s (2 steps) to 18 s (5 steps) on 16 vCPUs (AMD EPYC), summing to 67 s."]}}